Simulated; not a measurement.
{"formula": "Y6Ge2Te3Se", "space_group": "C2/m", "property": "electric field gradients and quadrupole couplings", "method": {"name": "r²SCAN+rVV10", "program": "dft", "known_error": "In our tests on 74 crystals, 83 quadrupole couplings of various elements lay typically 10% from the measured ones, and within 25% four times in five, though small ones can be far off."}, "notes": ["The gradients are for atoms at rest. Vzz is the tensor's principal value of largest size. A coupling is the size of eQVzz/h, for the isotope's tabulated quadrupole moment Q (Stone, IAEA, INDC(NDS)-0833, 2021). A site's number counts its element's sites in the structure's order.", "Spin–orbit coupling is left out, which can move the gradients at and beside Te. In our tests it moved some heavy elements' by next to nothing, and Bi's in Bi₂Se₃ by over half."], "caution": "Some of these results are doubtful; see the notes after them.", "structure": {"cell": {"a": 18.585, "b": 4.209, "c": 8.548, "beta": 104.47}, "sites": [["Y", "4i", 0.1645, 0, 0.6058], ["Y", "4i", 0.1735, 0, 0.066], ["Y", "4i", 0.4897, 0, 0.2577], ["Ge", "4i", 0.3336, 0, 0.1684], ["Te", "2a", 0, 0, 0], ["Te", "4i", 0.3366, 0, 0.6659], ["Se", "2c", 0, 0, 0.5]], "relaxed_in": "r²SCAN+rVV10", "starting_structure": "a calculated one from the Alexandria database"}, "values": {"sites": {"Y1": {"Vzz_1e21_V_per_m2": 5.08, "asymmetry": 0.15}, "Y2": {"Vzz_1e21_V_per_m2": 0.99, "asymmetry": 0.45}, "Y3": {"Vzz_1e21_V_per_m2": -4.79, "asymmetry": 0.01}, "Ge": {"Vzz_1e21_V_per_m2": 0.71, "asymmetry": 0.66, "Vzz_axis": "at 80° to its shortest bond (to Y)", "isotope": "73Ge", "quadrupole_coupling_size_MHz": 3.38, "highest_NQR_line_MHz": 0.542}, "Te1": {"Vzz_1e21_V_per_m2": 2.83, "asymmetry": 0.18}, "Te2": {"Vzz_1e21_V_per_m2": 2.13, "asymmetry": 0.21}, "Se": {"Vzz_1e21_V_per_m2": -1.05, "asymmetry": 0.99}}}, "ground_state": {"method": "r²SCAN+rVV10", "program": "dft", "energy_above_hull_meV_per_atom": 7, "magnetic_order": "none"}, "notes_on_the_results": {"notes": ["At Ge, a coarser mesh of k-points changes the gradient by 7%.", "By Löwdin's projections, Ge's p orbital along the axis of Vzz holds 1.16 electrons, and the two across it 1.15 each on average. These counts move charge from anions to cations, so they compare only between sites with like neighbours, and to about 0.03 electron. In our tests an imbalance of under 0.2 electron followed the gradient poorly.", "At Y1, Y2, Y3, Te1, Te2 and Se, a coarser mesh of k-points may change the gradient by up to a quarter, or by 0.04 × 10²¹ V/m² where it is small.", "Where the asymmetry is near 1, Vzz's sign and axis say little."]}, "run_times": {"this_property": ["r²SCAN+rVV10 single point with electric field gradients, 2 runs (12 atoms): 23 s (288 k-points) and 34 s (600 k-points) on 16 vCPUs (AMD EPYC).", "r²SCAN+rVV10 single point (12 atoms, 288 k-points): 29 s on 16 vCPUs (AMD EPYC).", "Together these used 23 vCPU-minutes."]}}